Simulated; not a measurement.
{"formula": "AgInSeS", "space_group": "Cc", "property": "surface energy and band edges", "of": {"face": "(1 1 -1)", "terminations": ["Ag, with S at 0.46 Å beneath it as cut", "Se, with In at 0.67 Å beneath it as cut"]}, "method": {"name": "r²SCAN+rVV10 on a slab, with HSE06 for the band edges that are marked so", "program": "dft", "known_error": "In our tests on ten faces, ionisation energies were on average 0.4 eV off in HSE06 and 0.8 in r²SCAN, and up to 1.1 and 1.7 too low (MgO), and seven faces' affinities 0.3 and 0.4 eV off on average, and up to 0.9 and 1.2; the surface energy is untested."}, "notes": ["The cut breaks 7.7 Ag–Se (2.64 to 2.70 Å) and 2.6 In–S (2.49 Å) bonds per nm², for the two new faces together.", "The slab's two sides differ, so its energy and stress are their means, and any pair of numbers is in the order of the terminations.", "The slab is bare and stoichiometric. A learned potential (PET-OMat) chose its cut and starting positions, from which r²SCAN+rVV10 relaxed it, with its middle held. A reconstruction may have been missed.", "The remaining notes are on the crystal's structure and ground state.", "r²SCAN+rVV10 puts Cu's and Ag's filled d levels too high, so such a compound's gap is typically 0.6 to 1.1 eV too narrow, and can close."], "values": {"mean_surface_energy_J_per_m2": 0.5, "ionisation_energy_eV": [5.8, 5.71], "electron_affinity_eV": [5.19, 5.1], "ionisation_energy_hse06_eV": [6.19, 6.08], "electron_affinity_hse06_eV": [4.96, 4.85], "mean_tensile_surface_stress_averaged_over_directions_N_per_m": 0.1, "outer_atoms_move_out_from_slab_middle_A": [{"Ag": -0.85}, {"Se": -0.13}]}, "structure": {"cell": {"a": 8.453, "b": 8.481, "c": 7.111, "beta": 126.01}, "sites": [["Ag", "4a", 0, 0.1519, 0], ["In", "4a", 0.0113, 0.3753, 0.504], ["Se", "4a", 0.1328, 0.1187, 0.746], ["S", "4a", 0.1329, 0.3884, 0.2602]], "relaxed_in": "r²SCAN+rVV10", "starting_structure": "a calculated one from the Open Quantum Materials Database", "slab": {"atoms": 32, "thickness_A": 21.2, "surface_cell": {"a": 5.99, "b": 7.15, "gamma": 114.6}}}, "ground_state": {"method": "r²SCAN+rVV10", "program": "dft", "energy_above_hull_meV_per_atom": 5, "magnetic_order": "none"}, "notes_on_the_results": {"notes": ["Another cut of this face gives 0.52 J/m², as the mean of its two sides."]}, "run_times": {"this_property": ["The learned potential PET-OMat, first guess at the structure, which DFT may not use (8 atoms): 12 s on 4 vCPUs (AMD EPYC).", "The learned potential PET-OMat, screening and relaxations of candidate slabs, 3 runs (at most 128 atoms): from 37 s (1 face) to 4.9 min (13 faces) on 16 vCPUs (AMD EPYC), summing to 6.3 min.", "r²SCAN+rVV10 single point, 20 runs (cell with vacuum): from 15 s (24 atoms, 9 k-points) to 41 s (40 atoms, 16 k-points) on 16 vCPUs, summing to 9.3 min.", "r²SCAN+rVV10 single point, 5 runs: from 18 s (8 atoms, 128 k-points) to 58 s (24 atoms, 9 k-points, cell with vacuum) on 4 vCPUs (AMD EPYC), summing to 3.2 min.", "r²SCAN+rVV10 relaxation in a fixed cell, 12 runs (16 k-points, cell with vacuum): from 33 s (24 atoms, 5 steps) to 80 s (40 atoms, 6 steps) on 16 vCPUs, summing to 9.6 min.", "r²SCAN+rVV10 single point with band energies, 6 runs (cell with vacuum): from 60 s (32 atoms, 20 k-points, bands at 29 k-points) to 94 s (40 atoms, 16 k-points, bands at 20 k-points) on 16 vCPUs, summing to 7.2 min.", "r²SCAN+rVV10 single point with band energies, 2 runs (8 atoms, bands at 1 k-point): 15 s (75 k-points) and 18 s (100 k-points) on 4 vCPUs (AMD EPYC).", "HSE06 single point with band energies (8 atoms, 75 k-points, bands at 1 k-point): 36 s on 16 vCPUs (AMD EPYC).", "HSE06 single point, 6 runs (24 atoms, 9 k-points, cell with vacuum): 6.3 to 8.0 min each on 16 vCPUs (AMD EPYC), summing to 43 min.", "Together these used 21 vCPU-hours.", "These runs were for 6 cuts of its faces together."]}}